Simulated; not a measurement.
{"subject": "Diffusion of one B adatom on Ni(100)", "series": ["Adatoms on Ni(100), in which the adatom changes", "B adatoms on metals' fcc (100) faces, in which the substrate's metal changes"], "substrate": "The cell has Ni₈₀ and one adatom, in 10.05 × 10.05 Å at 90°, and is 23.0 Å high. It was cut from the fcc crystal (a = 3.554 Å in RPBE), with close-packed rows along x, and its lowest 32 atoms are held. In RPBE the slab's moments of over 0.3 μB are all parallel. The clean slab was relaxed in each semilocal method, also from one random shake, which found nothing lower by over 0.02 eV. No other reconstruction was tried, whatever the real face does.", "method": {"RPBE": "Plane-wave PAW in the DFT code, with a cutoff of 420 eV (the middle of a smooth one), 3 × 3 k-points centred on Γ, Gaussian smearing of 0.15 eV extrapolated to zero, and a dipole correction. Spin is collinear, with a free moment. Each site and saddle is converged to 0.03 eV/Å on DFT's own forces, and each saddle's DFT curvature along its path is negative or nearly zero, unless a doubt says otherwise. Forces had an SCF tolerance of 1e-6 eV an atom, which is looser than the default. Each energy had the default, and the program's search for lower electronic states. In a magnetic slab that search keeps the order of the slab's moments.", "r²SCAN+rVV10": "Converged in the same way at its own lattice constant (-2.5%), with a cutoff of 510 eV. RPBE's points didn't give its barriers, so it had a search of its own, from those paths.", "search": "The learned potential PET-OMat-S v1.0.0, corrected to this case's 20 RPBE points, proposed the structures. From 5 unlike places it found 1 site and traced 2 paths between sites. Exchange with the surface's atoms isn't covered. Every energy here is DFT's, but which sites a saddle joins, and the stability of each point in other directions, rest on that corrected potential.", "left_out": "The energies have no zero-point or thermal part, and no spin–orbit coupling. The cell is neutral, and the surface has no defects but those named."}, "known_errors": ["Against 87 measured barriers on flat faces, mostly of metals, r²SCAN+rVV10's median error is 26% (0.08 eV), more often too high than too low, which misses our mark of 20%. Between cases that share an adatom or a substrate and differ by over 0.1 eV, it has the right order in 169 of 186 pairs, with a mean error of 47% of the mean difference. The measurements have errors too, and those of different laboratories sometimes differ severalfold. On the 67 that all three have, the median errors are 25% in r²SCAN+rVV10, 26% in PBEsol and 19% in RPBE.", "Against 26 measured adsorption energies of metal atoms, nearly all on metals, r²SCAN+rVV10's median error is 26% (0.53 eV; always guessing the measured median gives 15%), and it binds too strongly in 21. That misses our mark of 10%.", "A harder search from other starts, begun on another potential, was made for 24 random cases of this sort. It changed none of 31 barriers by over 0.03 eV, and 2 more had a value in only one of the searches. Rearranged structures are only met by chance, and it met one over 0.1 eV below the usual search's lowest in 1 of those cases. In one its lowest site was 1.6 eV (20%) higher.", "In 15 random cases on flat metals, two more layers with a finer k-mesh and more vacuum changed barriers by a mean of 0.01 eV (2% of their mean size) and at most 0.03 eV, and adsorption energies by a mean of 0.04 eV (1% or less of their mean size) and at most 0.14 eV. In 1 case the larger cell gave no barrier. In one more the two cells' lowest sites were unlike structures, 2.8 eV apart.", "In 11 random cases on flat metals, a wider cell changed barriers by a mean of 0.01 eV (3% of their mean size) and at most 0.07 eV, and adsorption energies by a mean of 0.04 eV (1% of their mean size) and at most 0.11 eV. In one more the two cells' lowest sites were unlike structures, 1.1 eV apart."], "meanings": "An adsorption energy is from the clean slab and the free atom, and is negative where the atom binds. A barrier for hopping is the highest saddle on the lowest route that was found from the adatom's lowest site to a copy of it, less that site's energy. A structure counts as rearranged, and not as a site, if an atom of the slab has left its place, or if the adatom lies over 2 Å below where it would touch the slab from above (by covalent radii).", "energies_eV": {"barrier for hopping, in the easiest direction": {"r²SCAN+rVV10": 1.037}, "adsorption energy": {"RPBE": -6.526, "r²SCAN+rVV10": -7.003}}, "not_found": ["RPBE has no barrier for hopping in the easiest direction, as it didn't converge on a saddle at the top of the path."], "rates_per_second": {"about": "At 25, 100, 250 and 400 °C, for crossing one copy of that saddle from the site that its barrier counts from, by transition-state theory with no tunnelling or recrossing. The prefactors haven't been checked against measurements, and an error of 0.1 eV in a barrier changes a rate 49-fold at 25 °C and 5.6-fold at 400 °C.", "hopping, in the easiest direction": {"prefactor": "6.2e12, 7.8e12, 1.1e13, 1.4e13 (assumed to be kT/h, so these rates may be tenfold off or more)", "r²SCAN+rVV10": "1.8e-5, 7.7e-2, 1.1e3, 2.4e5"}}, "sites_and_saddles_in_RPBE": {"lowest site": {"place": "a fourfold hollow", "nearest_neighbours_A": "4 Ni at 1.92, 1 Ni at 2.17", "height_over_the_clean_slab's_outermost_atom_A": 0.48, "most_displaced_atom_of_the_slab": "Ni, by 0.13 Å", "adatom's_Bader_charge_e": -0.14, "adatom's_Hirshfeld_moment_muB_along_the_top_layer's": -0.06, "change_in_the_work_function_eV": 0.12, "atoms_around_the_adatom_A": "B 0.00 0.00 0.00; Ni 1.33 1.33 -0.40; Ni 1.33 -1.33 -0.40; Ni -1.33 -1.33 -0.40; Ni -1.33 1.33 -0.40; Ni 0.00 0.00 -2.16; Ni 2.52 0.00 -2.19; Ni 0.00 2.52 -2.19; Ni -2.52 0.00 -2.19; Ni 0.00 -2.52 -2.19; Ni 3.79 1.25 -0.50; Ni 3.79 -1.25 -0.50; Ni 1.25 3.79 -0.50; Ni -1.25 3.79 -0.50; Ni 1.25 -3.79 -0.50; Ni -1.25 -3.79 -0.50; Ni -3.79 1.25 -0.50; Ni -3.79 -1.25 -0.50; Ni 2.51 2.51 -2.21; Ni 2.51 -2.51 -2.21; Ni -2.52 2.51 -2.21; Ni -2.52 -2.51 -2.21"}}, "in_the_other_searches": {"r²SCAN+rVV10": {"lowest site": {"place": "a fourfold hollow", "nearest_neighbours_A": "4 Ni at 1.89, 1 Ni at 2.22", "size_of_the_adatom's_moment_muB": 0.1}, "saddle of the easiest hop": {"nearest_neighbours_A": "1 Ni at 1.83, 1 Ni at 1.88, 2 Ni at 1.97", "size_of_the_adatom's_moment_muB": 0.07}}}, "clean_surface": {"work_function_eV": {"RPBE": 4.72, "r²SCAN+rVV10": 5.06}, "top_layer's_d_band_centre_from_the_Fermi_level_eV": {"RPBE": {"Ni": -1.35}}, "largest_Hirshfeld_moment_of_an_atom_muB": {"RPBE": 0.75, "r²SCAN+rVV10": 0.79}}, "free_atom": {"moment_muB": {"RPBE": 1.0, "r²SCAN+rVV10": 1.0}}, "run_times": ["r²SCAN+rVV10 relaxation of a bulk metal in the DFT code (1 atoms): 9 s on 8 vCPUs (AMD EPYC).", "r²SCAN+rVV10 relaxation of a clean slab (80 atoms): 512 s on 16 vCPUs (AMD EPYC).", "RPBE relaxation of a bulk metal in the DFT code (1 atoms): 8 s on 8 vCPUs (AMD EPYC).", "RPBE relaxation of a clean slab, 2 runs (80 atoms): 27 to 224 s each on 16 vCPUs (AMD EPYC).", "search for sites and paths on the learned potential PET-OMat-S v1.0.0 (81 atoms): 57 s on 8 vCPUs (Intel Xeon).", "RPBE single points that steer the search in the DFT code, 3 runs (81 atoms): 12 to 15 s each on one H100.", "search for sites and paths on the learned potential PET-OMat-S v1.0.0, corrected to the DFT points so far, 10 runs (81 atoms): 59 to 186 s each on 8 vCPUs (AMD EPYC, Intel Xeon).", "RPBE points that settle a minimum, and its search for lower states, in the DFT code (81 atoms): 29 s on one H100.", "RPBE points that settle a saddle, and its search for lower states, in the DFT code, 2 runs (81 atoms): 72 to 81 s each on one H100.", "RPBE single point of a clean slab, with the search for lower states, in the DFT code (80 atoms): 217 s on 16 vCPUs (AMD EPYC).", "RPBE states of a free atom in the DFT code (1 atoms): 189 s on 8 vCPUs (Intel Xeon).", "r²SCAN+rVV10 single point of a clean slab, with the search for lower states, in the DFT code (80 atoms): 424 s on 16 vCPUs (AMD EPYC).", "r²SCAN+rVV10 states of a free atom in the DFT code (1 atoms): 610 s on 8 vCPUs (Intel Xeon).", "r²SCAN+rVV10 points that settle a minimum, and its search for lower states, in the DFT code (81 atoms): 51 s on one H100.", "r²SCAN+rVV10 single points that steer the search in the DFT code (81 atoms): 30 s on one H100.", "r²SCAN+rVV10 points that settle a saddle, and its search for lower states, in the DFT code, 2 runs (81 atoms): 64 to 65 s each on one H100."]}